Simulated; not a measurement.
{"formula": "PbVO2(PO4)", "space_group": "P2_1/c", "property": "electric field gradients and quadrupole couplings", "method": {"name": "r²SCAN", "program": "dft", "known_error": "In our tests on 74 crystals, 83 quadrupole couplings of various elements lay typically 10% from the measured ones, and within 25% four times in five, though small ones can be far off."}, "notes": ["The gradients are for atoms at rest. Vzz is the tensor's principal value of largest size. A coupling is the size of eQVzz/h, for the isotope's tabulated quadrupole moment Q (Stone, IAEA, INDC(NDS)-0833, 2021). A site's number counts its element's sites in the structure's order.", "Spin–orbit coupling is left out, which can move the gradients at and beside Pb. In our tests it moved some heavy elements' by next to nothing, and Bi's in Bi₂Se₃ by over half.", "We haven't compared a gradient at Pb with measurement, so the known error doesn't cover it.", "The remaining notes are on the crystal's structure and ground state.", "In our tests on thirteen oxides of pentavalent V, the gap in r²SCAN was from 13% narrower than the measured one to 30% wider, and more often wider."], "caution": "Some of these results are doubtful; see the notes after them.", "values": {"sites": {"Pb": {"Vzz_1e21_V_per_m2": -11.2, "asymmetry": 0.6}, "V": {"Vzz_1e21_V_per_m2": -7.44, "asymmetry": 0.61, "Vzz_axis": "at 34° to its shortest bond (to O)", "isotope": "51V", "quadrupole_coupling_size_MHz": 9.36, "highest_NQR_line_MHz": 1.93}, "P": {"Vzz_1e21_V_per_m2": 2.05, "asymmetry": 0.61}, "O1": {"Vzz_1e21_V_per_m2": 3.22, "asymmetry": 0.41, "isotope": "17O", "quadrupole_coupling_size_MHz": 1.99, "highest_NQR_line_MHz": 0.58}, "O2": {"Vzz_1e21_V_per_m2": 8.49, "asymmetry": 0.36, "isotope": "17O", "quadrupole_coupling_size_MHz": 5.25, "highest_NQR_line_MHz": 1.54}, "O3": {"Vzz_1e21_V_per_m2": 9.53, "asymmetry": 0.61, "isotope": "17O", "quadrupole_coupling_size_MHz": 5.9, "highest_NQR_line_MHz": 1.66}, "O4": {"Vzz_1e21_V_per_m2": 1.55, "asymmetry": 0.95, "isotope": "17O", "quadrupole_coupling_size_MHz": 0.962, "highest_NQR_line_MHz": 0.257}, "O5": {"Vzz_1e21_V_per_m2": 9.0, "asymmetry": 0.37, "isotope": "17O", "quadrupole_coupling_size_MHz": 5.57, "highest_NQR_line_MHz": 1.63}, "O6": {"Vzz_1e21_V_per_m2": 8.14, "asymmetry": 0.53, "isotope": "17O", "quadrupole_coupling_size_MHz": 5.04, "highest_NQR_line_MHz": 1.44}}}, "structure": {"cell": {"a": 5.578, "b": 9.857, "c": 8.477, "beta": 90.94}, "sites": [["Pb", "4e", 0.1277, 0.1862, 0.4272], ["V", "4e", 0.341, 0.5886, 0.4112], ["P", "4e", 0.341, 0.6091, 0.7867], ["O", "4e", 0.0855, 0.6335, 0.3308], ["O", "4e", 0.1247, 0.5748, 0.8874], ["O", "4e", 0.2599, 0.6607, 0.6201], ["O", "4e", 0.3138, 0.0721, 0.9726], ["O", "4e", 0.4823, 0.0267, 0.2722], ["O", "4e", 0.5004, 0.7197, 0.8623]], "relaxed_in": "r²SCAN", "starting_structure": "a measured one from the Crystallography Open Database"}, "ground_state": {"method": "r²SCAN", "program": "dft", "energy_above_hull_meV_per_atom": 0, "magnetic_order": "none"}, "notes_on_the_results": {"notes": ["By Löwdin's projections, V's d orbitals hold 3.20 electrons, and dxy + dx²−y² − (dxz + dyz)/2 − dz² is −0.25, with z along the axis of Vzz. These counts move charge from anions to cations, so they compare only between sites with like neighbours, and to about 0.03 electron. A positive imbalance makes Vzz more positive, but uneven p orbitals, which aren't counted, often outweigh it.", "Where the asymmetry is near 1, Vzz's sign and axis say little."]}, "run_times": {"this_property": ["r²SCAN single point with electric field gradients (36 atoms, 90 k-points): 21 s on 16 vCPUs (AMD EPYC).", "r²SCAN single point (36 atoms, 90 k-points): 26 s on 16 vCPUs (AMD EPYC).", "Together these used 13 vCPU-minutes."]}}